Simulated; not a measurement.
{"material": "amorphous SiO₂/largely crystalline HfO₂ with an oxide layer of 50% Al and 50% La", "family": "dipole layers between amorphous silica and largely crystalline hafnia", "design": {"dopant": "Al", "codopant": "La", "share": 50}, "added_cations_1e14_per_cm2": {"Al": 3.63, "La": 3.63}, "method": "Learned potentials made this structure. NEP89 quenched the two films, and PET-MAD relaxed them, and then, with every mass set to 25 u, melted the middle of the stack at 5000 K, held it at 3200 K for 4.5 ps, cooled it to 1400 K in 9 ps and then to 100 K, and relaxed it. r²SCAN at 500 eV (PAW, Γ point, dipole correction) then relaxed it for up to 12 steps, towards 0.12 eV/Å. Atoms tagged 0 stayed where the potentials put them, and those tagged 2 moved as one body. The undoped stacks' and crystalline oxides' values were calculated beforehand in the DFT code, with the same PAW files. A threshold shift is the vacuum step of a blank, which is the same stack with a layer of HfO₂, less this stack's.", "check_against_measurements": "This method missed its check: for six elements, differences between mean shifts were 0.32 V off, where 0.25 was allowed and predicting no change gives 0.44. That supports a large change's direction, and not its size. The other quantities are unchecked. Measured with Al alone, in other stacks: +40 mV for each 10¹⁴/cm² (Suarez-Segovia et al., IEEE Electron Device Letters), and +0.12 V for 0.56 nm of its oxide (Zheng et al., IEEE Transactions on Electron Devices, 2022).", "limits": "There is no silicon channel, gate metal or fixed charge, and the layer was put at the interface by hand. The potentials have no explicit long-range electrostatics. PET-MAD's energies favour large dipoles more than r²SCAN's do, so it probably exaggerates differences between layers. The slab's free faces can set its gap. The melt's height is fixed by an assumed volume for each oxide, which the added thickness mostly repeats.", "note": "This is one small glass. Its step scatters from glass to glass by 0.6 to 1.2 V, depending on the layer, so only the mean of many is a prediction. A state's shares are as the DFT code divides it among the atoms, and another division would give other shares.", "zero_of_the_shifts": "The blank only adds HfO₂ to HfO₂, which should shift nothing, yet its vacuum step lies 0.26 ± 0.05 V from that of the stack with no layer, for an unknown cause. So the zero of these shifts is unsure by about that much, and those from the blank were mostly more negative than the measured ones.", "threshold_shift_of_all_cells_V": {"mean": -0.405, "standard_error": 0.08, "cells": 128, "mean_from_the_stack_with_no_layer": -0.14}, "r2SCAN": {"vacuum_step_hafnia_less_silica_eV": -1.211, "slab_gap_eV": 4.081, "highest_filled_state_shares": {"O": 0.94, "Si": 0.0, "Hf": 0.06, "La": 0.0, "Al": 0.0}, "lowest_empty_state_shares": {"O": 0.39, "Si": 0.0, "Hf": 0.6, "La": 0.01, "Al": 0.0}, "threshold_shift_V": -0.643, "largest_force_left_eV_per_angstrom": 0.234, "dopants": {"Al": {"effective_coordination_number": 4.33, "oxygen_bond_angstrom": 1.813, "share_of_its_oxygens_on_Si": 0.35, "share_of_its_oxygens_on_Hf": 0.53}, "La": {"effective_coordination_number": 5.0, "oxygen_bond_angstrom": 2.432, "share_of_its_oxygens_on_Si": 0.37, "share_of_its_oxygens_on_Hf": 0.63}}, "Si_O_Si_bridges": 42, "oxygens_on_one_Si": 12, "O_O_bonds": 0}, "structure_from_the_learned_potentials": {"cell_angstrom": [10.5, 10.5, 29.0], "elements": "O O O O O O O O O O Si O O Si O Si O Si Si Si O O Si O Si Si O O O O O O O O O Si Si Si Si O O O O Si Si Si Si O O O O O O Si O Si Si Si O Si Si O O O Si O O O O O O O Hf O O Hf O O O Hf Hf O Hf O Hf Hf Hf Hf O Hf O O Hf O O O Hf Hf Hf O O O O O O O O O O O O Hf Hf O Hf Hf O O O Hf O O Hf O O O O O Hf O O O O O O Hf O O Hf O O O O Hf O O La O La O O Al O Al O O O O La La Al O Al O", "tags": "00000010100110011001011100111000000101111111001101010010101110101011111111121122221111221121212211222221111222121122121111112121212212212211222211111111111111111111", "positions_angstrom": [[5.554, 1.892, 6.226], [6.562, 4.452, 5.718], [10.26, 9.547, 7.664], [0.335, 1.472, 8.782], [4.855, 10.169, 7.591], [3.696, 0.195, 5.25], [8.382, 5.452, 11.687], [0.95, 10.071, 5.337], [1.583, 8.288, 12.198], [6.982, 8.707, 7.692], [5.445, 3.518, 6.521], [3.547, 7.398, 13.788], [2.901, 1.56, 9.627], [2.313, 3.588, 6.154], [0.058, 5.784, 7.929], [3.406, 7.862, 9.573], [2.36, 5.588, 12.519], [0.138, 5.9, 6.315], [1.889, 1.726, 8.386], [2.795, 7.204, 12.414], [4.656, 7.613, 8.496], [2.038, 7.203, 8.992], [9.644, 7.678, 14.644], [8.043, 3.82, 9.691], [2.177, 0.62, 5.71], [10.296, 10.442, 8.992], [8.519, 7.226, 15.701], [10.359, 10.395, 12.381], [8.966, 2.946, 12.181], [8.821, 9.131, 5.633], [3.919, 3.954, 6.063], [5.776, 3.847, 8.11], [0.394, 7.495, 5.965], [2.238, 0.575, 7.319], [6.264, 9.827, 5.45], [7.702, 9.527, 10.602], [7.304, 8.705, 6.078], [3.451, 0.444, 10.667], [0.86, 6.099, 9.338], [9.494, 7.264, 13.062], [8.793, 10.375, 9.684], [6.097, 5.551, 10.025], [3.43, 9.484, 9.884], [2.414, 4.355, 11.389], [7.601, 5.665, 6.161], [6.919, 4.729, 8.914], [9.177, 2.643, 13.816], [4.73, 0.851, 11.479], [7.612, 5.646, 7.783], [3.667, 7.216, 11.027], [9.173, 5.46, 5.714], [9.644, 9.32, 14.63], [2.057, 3.175, 7.702], [10.387, 9.056, 6.121], [0.762, 9.643, 10.032], [5.102, 0.3, 6.107], [5.417, 4.838, 11.312], [5.566, 8.991, 8.456], [1.546, 4.802, 10.075], [1.042, 9.695, 11.615], [8.046, 3.926, 11.323], [7.103, 7.134, 5.624], [5.426, 5.793, 12.567], [1.957, 2.213, 5.288], [9.129, 6.864, 11.525], [1.336, 4.87, 5.804], [6.218, 9.461, 9.9], [8.223, 7.999, 10.833], [1.978, 3.03, 12.138], [10.371, 6.682, 10.488], [2.228, 0.337, 11.85], [8.241, 1.292, 14.044], [4.792, 6.531, 17.028], [0.177, 2.155, 14.02], [8.385, 7.242, 20.0], [1.311, 7.285, 22.217], [4.762, 7.403, 19.961], [10.35, 9.41, 17.557], [8.311, 5.919, 23.693], [10.061, 4.62, 23.322], [4.814, 2.036, 22.22], [4.814, 5.916, 23.69], [9.894, 5.595, 19.688], [7.875, 2.022, 20.053], [4.356, 5.44, 14.177], [1.398, 6.04, 16.782], [6.559, 9.869, 23.319], [6.564, 4.623, 23.32], [5.809, 5.879, 15.447], [6.348, 3.258, 19.49], [6.56, 8.396, 21.928], [1.226, 7.028, 20.121], [1.31, 2.034, 22.222], [4.89, 1.95, 20.135], [1.31, 8.725, 23.742], [8.309, 0.667, 23.697], [3.252, 1.024, 19.371], [8.077, 1.1, 18.313], [10.059, 9.87, 23.32], [3.062, 3.146, 21.936], [10.061, 3.146, 21.934], [8.308, 8.726, 23.74], [4.815, 3.476, 23.747], [1.752, 1.054, 17.675], [0.992, 4.099, 16.992], [4.996, 4.625, 20.265], [2.155, 7.912, 17.424], [4.808, 0.667, 23.692], [10.061, 8.396, 21.93], [3.061, 8.397, 21.93], [1.335, 1.762, 20.064], [8.311, 7.284, 22.215], [3.049, 4.564, 19.904], [3.127, 5.901, 18.455], [4.81, 7.285, 22.216], [3.062, 4.62, 23.322], [9.961, 6.48, 17.896], [1.312, 5.915, 23.691], [5.355, 0.624, 15.387], [6.496, 6.25, 19.618], [3.224, 5.672, 15.917], [4.782, 8.442, 16.755], [2.795, 7.882, 19.311], [7.263, 9.921, 17.354], [8.312, 3.477, 23.747], [4.531, 3.422, 14.3], [10.058, 5.867, 21.735], [0.912, 4.285, 19.587], [8.311, 2.034, 22.222], [4.407, 0.39, 17.892], [1.31, 3.474, 23.75], [3.054, 0.618, 21.736], [5.862, 5.002, 18.042], [3.061, 5.869, 21.736], [10.057, 0.618, 21.737], [0.28, 0.137, 19.228], [4.811, 8.724, 23.743], [6.558, 0.618, 21.736], [8.597, 8.375, 18.065], [8.845, 9.956, 19.409], [1.308, 0.666, 23.694], [6.563, 5.868, 21.732], [6.564, 3.147, 21.933], [3.06, 9.872, 23.32], [2.117, 9.74, 19.587], [3.032, 3.018, 18.592], [1.466, 9.673, 15.939], [6.469, 3.591, 11.726], [7.882, 5.108, 16.435], [8.611, 3.82, 14.741], [6.901, 7.21, 17.882], [1.065, 2.828, 18.31], [3.979, 4.214, 10.953], [5.53, 10.025, 16.778], [0.595, 7.168, 15.255], [7.593, 10.139, 12.125], [9.927, 1.81, 18.225], [6.724, 2.44, 17.706], [3.744, 2.208, 16.16], [5.861, 1.522, 13.296], [8.916, 10.322, 13.332], [2.495, 1.013, 14.599], [1.651, 1.71, 13.216], [8.034, 4.706, 19.465]]}, "structure_after_r2SCAN": {"cell_angstrom": [10.5, 10.5, 29.0], "elements": "O O O O O O O O O O Si O O Si O Si O Si Si Si O O Si O Si Si O O O O O O O O O Si Si Si Si O O O O Si Si Si Si O O O O O O Si O Si Si Si O Si Si O O O Si O O O O O O O Hf O O Hf O O O Hf Hf O Hf O Hf Hf Hf Hf O Hf O O Hf O O O Hf Hf Hf O O O O O O O O O O O O Hf Hf O Hf Hf O O O Hf O O Hf O O O O O Hf O O O O O O Hf O O Hf O O O O Hf O O La O La O O Al O Al O O O O La La Al O Al O", "tags": "00000010100110011001011100111000000101111111001101010010101110101011111111121122221111221121212211222221111222121122121111112121212212212211222211111111111111111111", "positions_angstrom": [[5.554, 1.892, 6.226], [6.562, 4.452, 5.718], [10.26, 9.547, 7.664], [0.335, 1.472, 8.782], [4.855, 10.169, 7.591], [3.696, 0.195, 5.25], [8.356, 5.51, 11.601], [0.95, 10.071, 5.337], [1.342, 8.418, 12.318], [6.982, 8.707, 7.692], [5.445, 3.518, 6.521], [3.366, 7.507, 13.729], [2.909, 1.591, 9.613], [2.313, 3.588, 6.154], [0.058, 5.784, 7.929], [3.358, 7.918, 9.494], [2.209, 5.658, 12.475], [0.138, 5.9, 6.315], [1.889, 1.726, 8.386], [2.562, 7.31, 12.386], [4.656, 7.613, 8.496], [2.001, 7.263, 8.884], [9.504, 7.846, 14.525], [8.013, 3.805, 9.689], [2.177, 0.62, 5.71], [10.296, 10.442, 8.992], [8.326, 7.578, 15.603], [10.639, 10.957, 12.486], [8.869, 3.003, 12.186], [8.821, 9.131, 5.633], [3.919, 3.954, 6.063], [5.776, 3.847, 8.11], [0.394, 7.495, 5.965], [2.238, 0.575, 7.319], [6.264, 9.827, 5.45], [7.726, 9.552, 10.504], [7.304, 8.705, 6.078], [3.576, 0.454, 10.564], [0.861, 6.146, 9.304], [9.325, 7.353, 12.981], [8.762, 10.428, 9.575], [6.045, 5.564, 9.984], [3.488, 9.539, 9.701], [2.31, 4.39, 11.37], [7.601, 5.665, 6.161], [6.919, 4.729, 8.914], [8.932, 2.865, 13.856], [4.901, 0.93, 11.27], [7.612, 5.646, 7.783], [3.429, 7.356, 11.008], [9.173, 5.46, 5.714], [9.695, 9.473, 14.403], [2.057, 3.175, 7.702], [10.387, 9.056, 6.121], [0.679, 9.714, 10.149], [5.102, 0.3, 6.107], [5.342, 4.913, 11.289], [5.566, 8.991, 8.456], [1.55, 4.844, 10.004], [1.135, 9.897, 11.676], [7.985, 3.986, 11.305], [7.103, 7.134, 5.624], [5.307, 5.931, 12.492], [1.957, 2.213, 5.288], [9.1, 6.92, 11.435], [1.336, 4.87, 5.804], [6.218, 9.471, 9.888], [8.231, 8.015, 10.652], [1.77, 3.062, 12.057], [10.412, 6.724, 10.489], [2.517, 0.211, 11.801], [8.192, 1.396, 14.028], [4.473, 6.803, 16.868], [-0.026, 2.714, 14.196], [8.063, 7.506, 19.796], [0.963, 7.574, 22.025], [4.447, 7.678, 19.776], [10.107, 9.594, 17.337], [7.963, 6.208, 23.5], [9.713, 4.909, 23.129], [4.466, 2.325, 22.028], [4.466, 6.205, 23.497], [9.584, 5.849, 19.513], [7.544, 2.283, 19.859], [4.165, 5.575, 14.062], [1.155, 6.16, 16.667], [6.211, 10.158, 23.127], [6.216, 4.912, 23.128], [5.56, 6.137, 15.335], [6.033, 3.526, 19.285], [6.212, 8.685, 21.735], [0.842, 7.313, 19.933], [0.962, 2.323, 22.029], [4.541, 2.25, 19.949], [0.962, 9.014, 23.55], [7.961, 0.956, 23.504], [2.94, 1.255, 19.184], [7.756, 1.344, 18.131], [9.711, 10.159, 23.128], [2.714, 3.435, 21.743], [9.713, 3.435, 21.741], [7.96, 9.015, 23.547], [4.467, 3.765, 23.554], [1.45, 1.279, 17.5], [0.681, 4.258, 16.816], [4.691, 4.902, 20.08], [1.944, 8.058, 17.265], [4.46, 0.956, 23.499], [9.713, 8.685, 21.738], [2.713, 8.686, 21.737], [1.009, 2.008, 19.853], [7.963, 7.573, 22.022], [2.756, 4.734, 19.753], [2.808, 6.103, 18.341], [4.462, 7.574, 22.023], [2.714, 4.909, 23.13], [9.673, 6.657, 17.701], [0.964, 6.204, 23.498], [5.053, 0.85, 15.223], [6.186, 6.526, 19.437], [2.991, 5.742, 15.803], [4.452, 8.705, 16.504], [2.473, 8.087, 19.176], [6.957, 10.17, 17.147], [7.964, 3.766, 23.554], [4.32, 3.564, 14.139], [9.71, 6.156, 21.542], [0.6, 4.536, 19.404], [7.963, 2.322, 22.029], [4.11, 0.622, 17.712], [0.962, 3.763, 23.557], [2.706, 0.907, 21.543], [5.557, 5.267, 17.869], [2.713, 6.158, 21.543], [9.709, 0.907, 21.544], [-0.011, 0.35, 18.961], [4.463, 9.013, 23.551], [6.21, 0.907, 21.543], [8.302, 8.609, 17.8], [8.564, 10.19, 19.161], [0.96, 0.955, 23.502], [6.215, 6.157, 21.54], [6.216, 3.436, 21.74], [2.712, 10.16, 23.128], [1.829, 9.967, 19.367], [2.723, 3.245, 18.397], [1.367, 9.812, 15.807], [6.407, 3.701, 11.728], [7.569, 5.379, 16.328], [8.076, 3.972, 14.617], [6.566, 7.479, 17.684], [0.746, 3.038, 18.145], [3.898, 4.245, 11.01], [5.229, 10.261, 16.602], [0.4, 7.232, 15.122], [7.784, 10.182, 12.01], [9.605, 2.038, 18.017], [6.416, 2.702, 17.509], [3.407, 2.459, 15.992], [5.726, 1.68, 13.22], [8.992, 10.564, 13.209], [2.15, 1.176, 14.514], [1.196, 1.924, 13.245], [7.716, 4.974, 19.272]]}, "run_times": ["melt and quench of 2 cells with the learned potential PET-MAD, 64 runs (164 atoms): 2,289 to 4,539 s each on 4 vCPUs (AMD EPYC, Intel Xeon).", "r²SCAN relaxation, 128 runs (164 atoms): 127 to 995 s each on 16 vCPUs (AMD EPYC, Intel Xeon).", "HSE06 single point, 4 runs (164 atoms): 463 to 758 s each on 16 vCPUs (AMD EPYC)."]}